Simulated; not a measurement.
{"formula": "HgGa2Po4", "space_group": "I-4", "property": "band gap", "method": {"name": "HSE06, without phonons or spin–orbit coupling, but for the values that name the coupling", "program": "dft", "known_error": "In our tests on 27 semiconductors to which it gave under 1 eV, HSE06 missed the measured gap by 0.2 eV on average."}, "notes": ["The change that spin–orbit coupling makes to the gap is from HSE06 made self-consistent with it.", "In our tests on 16 gaps under 4 eV, HSE06 with the coupling was 0.2 eV narrower than measured on average, and it can be 1 eV narrower in an ionic crystal.", "The remaining notes are on the crystal's structure and ground state.", "Nearly all the compounds of Po from which the hull is built are copies of like elements' compounds, so a missing competing phase is likelier than usual."], "caution": "Some of these results are doubtful; see the notes after them.", "structure": {"cell": {"a": 6.308, "c": 12.156}, "sites": [["Hg", "2a", 0, 0, 0], ["Ga", "2b", 0, 0, 0.5], ["Ga", "2c", 0, 0.5, 0.25], ["Po", "8g", 0.2177, 0.2559, 0.6412]], "relaxed_in": "r²SCAN+rVV10", "starting_structure": "a guess, made by putting other elements into another crystal's structure, with its cell estimated from like compounds, by learned potentials and a fit to DFT's volumes"}, "values": {"band_gap_eV": 0.36, "gap_type": "direct", "valence_top_at": "Γ", "conduction_bottom_at": "Γ", "least_direct_gap_eV": 0.36, "band_gap_with_spin_orbit_eV": 0.0}, "ground_state": {"method": "r²SCAN+rVV10", "program": "dft", "energy_above_hull_meV_per_atom": 0, "band_gap_eV": 0.13, "band_gap_with_spin_orbit_eV": 0.0, "magnetic_order": "none"}, "notes_on_the_results": {"notes": ["With the coupling, any gap is under 0.05 eV."]}, "run_times": {"this_property": ["HSE06 single point with band energies, 8 runs (7 atoms): from 16 s (32 k-points, bands at 3 k-points) to 75 s (75 k-points, bands at 3 k-points) on 16 vCPUs, summing to 6.0 min.", "HSE06 single point, 2 runs (7 atoms): 8 s (32 k-points) and 15 s (4×4×4 k-mesh) on 16 vCPUs (AMD EPYC).", "HSE06+SOC single point with band energies (7 atoms, 4×4×4 k-mesh, bands at 2 k-points): 7.0 min on 32 vCPUs (Intel Xeon).", "Together these used 5.5 vCPU-hours."]}}